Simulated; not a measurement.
{"material": "amorphous Y₀.₆La₀.₄O₁.₅ on InAs", "family": "amorphous insulators on silicon, germanium and other cubic channels", "design": {"channel": "InAs", "host": "Y", "guest": "La", "share": 0.4, "nitrogen": 0}, "what": "one cell of amorphous Y₀.₆La₀.₄O₁.₅", "formula": "La15Y23O57", "method": "Quenched from the melt with the learned potential PET-MAD, which also gave the vibrations, and relaxed with its cell in r²SCAN (our DFT code). The gap with vibrations is from one snapshot, so its difference from the gap at rest is noisy. A gap is at Γ. It passes over one filled level for every 20 anions, and up to as many empty ones that are spread over fewer than ten atoms. The optical permittivity is from r²SCAN in VASP.", "check_against_measurements": {"summary": "This method failed its check, against internal photoemission from one group on 12 channels and photoemission from seven groups on silicon. Between channels, a change in the insulator's conduction edge over the channel's valence edge was 0.68 eV off (root mean square), where 0.5 was allowed and predicting no change gives 0.70. A change of insulator was 0.69 eV off for electrons, against 0.64, and 0.87 for holes, against 0.92. Without silica, both were about twice as far off as predicting no change. Against internal photoemission, the conduction edges of insulators other than silica lay 0.5 eV too low on silicon, on average, and 0.5 eV too high on germanium. Barriers for holes were 0.7 eV too high on average, and Al₂O₃'s and HfO₂'s on silicon 0.9 to 2.3 eV too high. Nine of the alloy channels weren't compared, SiGe among them. The channel's gap, which the barrier for electrons subtracts, is unchecked, as are the density, the permittivity and the bonds.", "properties": {}}, "caveats": ["By our own rule, a cell is partly crystallised if its cations' strongest Bragg peak is over half a perfect crystal's. Glassy ones have 0.15 to 0.4 of it, and some lie between.", "The hybrid's gaps of these glasses can miss those of real films by about 2 eV either way. Silica's is 9.9 eV against a measured 8.9 (Afanas'ev and Stesmans, 2000)."], "quench_ps": 13.8, "partly_crystallised": false, "density_g_cm3": 5.5, "optical_permittivity_zz": 4.065, "gap_ev": {"r2scan": 3.858, "hse06": 4.856, "dielectric_dependent_pbe0": 5.555, "dielectric_dependent_pbe0_with_vibrations": 5.207}, "cations": {"La": {"anions_around": 6.467, "median_bond_angstrom": 2.477}, "Y": {"anions_around": 6.043, "median_bond_angstrom": 2.271}}, "largest_force_left_ev_angstrom": 0.043, "structure_from_learned_potential": {"lattice_angstrom": [[11.554, 0.0, 0.0], [0.0, 11.554, 0.0], [0.0, 0.0, 11.554]], "sites_fractional": [["O", 0.3743, 0.0488, 0.3101], ["O", 0.3952, 0.5445, 0.5766], ["Y", 0.6343, 0.211, 0.6787], ["La", 0.2132, 0.6896, 0.9441], ["La", 0.2475, 0.8984, 0.1654], ["O", 0.5943, 0.0458, 0.8072], ["Y", 0.5211, 0.435, 0.9227], ["O", 0.8652, 0.1701, 0.0292], ["La", 0.8674, 0.7351, 0.8671], ["Y", 0.0494, 0.0499, 0.4006], ["Y", 0.3061, 0.9115, 0.7882], ["La", 0.1678, 0.35, 0.4382], ["O", 0.0508, 0.4619, 0.9146], ["O", 0.3518, 0.3824, 0.3121], ["La", 0.8305, 0.8671, 0.1712], ["Y", 0.3951, 0.3832, 0.6727], ["Y", 0.4463, 0.1474, 0.4555], ["O", 0.4287, 0.8503, 0.6363], ["O", 0.8896, 0.7677, 0.657], ["O", 0.5246, 0.3066, 0.5488], ["O", 0.691, 0.4355, 0.2622], ["Y", 0.733, 0.1237, 0.4094], ["Y", 0.7427, 0.0608, 0.9321], ["O", 0.8826, 0.0501, 0.5055], ["O", 0.5309, 0.5728, 0.0583], ["La", 0.5344, 0.436, 0.404], ["O", 0.6766, 0.7235, 0.1832], ["O", 0.7663, 0.2699, 0.5349], ["Y", 0.0824, 0.7989, 0.6531], ["O", 0.5725, 0.5185, 0.7483], ["O", 0.1963, 0.8976, 0.9618], ["La", 0.0561, 0.0411, 0.9177], ["Y", 0.7175, 0.5498, 0.1149], ["Y", 0.6592, 0.7065, 0.3708], ["Y", 0.922, 0.2096, 0.6267], ["O", 0.0306, 0.4937, 0.3064], ["La", 0.3106, 0.2201, 0.1801], ["O", 0.8563, 0.7531, 0.3486], ["O", 0.0518, 0.6975, 0.8213], ["Y", 0.5524, 0.0347, 0.1909], ["Y", 0.2203, 0.3732, 0.9319], ["La", 0.5489, 0.7746, 0.0106], ["Y", 0.7245, 0.2758, 0.1503], ["O", 0.6452, 0.7514, 0.7909], ["O", 0.7078, 0.5501, 0.4785], ["O", 0.6144, 0.1558, 0.0528], ["O", 0.3946, 0.0426, 0.0777], ["O", 0.6749, 0.7925, 0.5385], ["O", 0.1371, 0.2146, 0.3008], ["O", 0.0499, 0.8733, 0.4704], ["O", 0.0321, 0.2003, 0.79], ["O", 0.2559, 0.7418, 0.3214], ["O", 0.6676, 0.9304, 0.0614], ["Y", 0.193, 0.1689, 0.6884], ["La", 0.8545, 0.4176, 0.4029], ["O", 0.902, 0.3848, 0.1134], ["O", 0.3089, 0.2407, 0.5482], ["Y", 0.7168, 0.6102, 0.6619], ["O", 0.5071, 0.2864, 0.7977], ["O", 0.8505, 0.2274, 0.2971], ["O", 0.9892, 0.3868, 0.5573], ["O", 0.8688, 0.6397, 0.046], ["Y", 0.4366, 0.6546, 0.7466], ["O", 0.4026, 0.7789, 0.8823], ["O", 0.1477, 0.217, 0.0421], ["O", 0.7086, 0.9607, 0.3062], ["O", 0.8563, 0.5276, 0.7591], ["O", 0.7924, 0.1987, 0.7814], ["O", 0.1238, 0.6389, 0.5348], ["O", 0.132, 0.9712, 0.7258], ["O", 0.2521, 0.7344, 0.7127], ["O", 0.8865, 0.9297, 0.93], ["O", 0.1023, 0.7143, 0.1336], ["O", 0.3512, 0.5175, 0.8512], ["La", 0.3581, 0.5867, 0.1992], ["Y", 0.9968, 0.2095, 0.1648], ["O", 0.3244, 0.0978, 0.8036], ["O", 0.3913, 0.3075, 0.0104], ["O", 0.2194, 0.5045, 0.0754], ["La", 0.06, 0.6942, 0.3476], ["O", 0.0858, 0.1747, 0.5323], ["Y", 0.5957, 0.9058, 0.671], ["La", 0.0575, 0.514, 0.7043], ["Y", 0.0265, 0.5316, 0.105], ["La", 0.3309, 0.7146, 0.4993], ["O", 0.4841, 0.6333, 0.3621], ["O", 0.595, 0.067, 0.55], ["O", 0.5808, 0.1929, 0.3054], ["O", 0.6951, 0.3974, 0.9967], ["La", 0.8763, 0.3517, 0.9022], ["O", 0.0169, 0.0107, 0.2133], ["O", 0.373, 0.7633, 0.111], ["Y", 0.4605, 0.1446, 0.9236], ["Y", 0.8509, 0.8622, 0.5023], ["O", 0.2126, 0.3603, 0.7339]]}, "structure_after_r2scan": {"lattice_angstrom": [[11.883, 0.309, 0.221], [0.309, 11.191, 0.136], [0.221, 0.136, 11.458]], "sites_fractional": [["O", 0.3974, 0.0619, 0.3053], ["O", 0.4014, 0.5324, 0.5823], ["Y", 0.6338, 0.2066, 0.6817], ["La", 0.1913, 0.6887, 0.9565], ["La", 0.2564, 0.9114, 0.1543], ["O", 0.5974, 0.0463, 0.8139], ["Y", 0.5259, 0.4275, 0.9283], ["O", 0.8708, 0.1634, 0.0347], ["La", 0.872, 0.7372, 0.863], ["Y", 0.0271, 0.0628, 0.3952], ["Y", 0.3046, 0.9255, 0.7732], ["La", 0.1539, 0.3623, 0.4418], ["O", 0.0519, 0.4697, 0.9244], ["O", 0.3527, 0.3952, 0.3148], ["La", 0.8294, 0.8371, 0.163], ["Y", 0.3793, 0.3586, 0.6712], ["Y", 0.4359, 0.1037, 0.4888], ["O", 0.4075, 0.9431, 0.5982], ["O", 0.9048, 0.7484, 0.6445], ["O", 0.5096, 0.2789, 0.5512], ["O", 0.6903, 0.4341, 0.2643], ["Y", 0.7302, 0.1202, 0.4171], ["Y", 0.7459, 0.0617, 0.932], ["O", 0.8747, 0.0462, 0.5217], ["O", 0.5321, 0.5783, 0.0527], ["La", 0.5396, 0.4244, 0.4136], ["O", 0.6648, 0.7241, 0.1889], ["O", 0.7555, 0.2781, 0.5328], ["Y", 0.0874, 0.8074, 0.642], ["O", 0.5783, 0.5356, 0.7681], ["O", 0.201, 0.9025, 0.954], ["La", 0.0514, 0.0415, 0.9239], ["Y", 0.7097, 0.5501, 0.1122], ["Y", 0.6533, 0.7096, 0.378], ["Y", 0.9092, 0.2146, 0.6275], ["O", 0.0297, 0.4954, 0.3124], ["La", 0.3155, 0.236, 0.2013], ["O", 0.8539, 0.731, 0.3535], ["O", 0.0639, 0.7023, 0.8065], ["Y", 0.5682, 0.0303, 0.1958], ["Y", 0.22, 0.3697, 0.9377], ["La", 0.5409, 0.7934, 0.9984], ["Y", 0.7309, 0.266, 0.1545], ["O", 0.6886, 0.7682, 0.8033], ["O", 0.6995, 0.545, 0.4855], ["O", 0.616, 0.1576, 0.0506], ["O", 0.4316, 0.9905, 0.0666], ["O", 0.6686, 0.7834, 0.5549], ["O", 0.1363, 0.2303, 0.2992], ["O", 0.0377, 0.875, 0.4609], ["O", 0.0162, 0.2161, 0.7908], ["O", 0.2598, 0.7456, 0.3042], ["O", 0.6805, 0.9232, 0.0589], ["Y", 0.1752, 0.1735, 0.6875], ["La", 0.8507, 0.4249, 0.3966], ["O", 0.8966, 0.3847, 0.1265], ["O", 0.2965, 0.2321, 0.5481], ["Y", 0.7186, 0.6115, 0.6709], ["O", 0.5024, 0.287, 0.799], ["O", 0.8742, 0.1991, 0.3097], ["O", 0.974, 0.3972, 0.5562], ["O", 0.8589, 0.6451, 0.0546], ["Y", 0.4186, 0.6343, 0.7462], ["O", 0.4551, 0.8121, 0.8171], ["O", 0.1527, 0.2141, 0.0391], ["O", 0.7111, 0.946, 0.3192], ["O", 0.8552, 0.5245, 0.7737], ["O", 0.7858, 0.2038, 0.7851], ["O", 0.1435, 0.6353, 0.5257], ["O", 0.1276, 0.9793, 0.7234], ["O", 0.269, 0.7537, 0.6898], ["O", 0.8959, 0.9285, 0.9334], ["O", 0.0717, 0.7176, 0.1274], ["O", 0.3456, 0.511, 0.8617], ["La", 0.3675, 0.5805, 0.1901], ["Y", 0.0074, 0.2095, 0.1626], ["O", 0.3143, 0.1197, 0.8093], ["O", 0.3925, 0.3032, 0.021], ["O", 0.2129, 0.4999, 0.0881], ["La", 0.0645, 0.7011, 0.3424], ["O", 0.0732, 0.1772, 0.531], ["Y", 0.5802, 0.9016, 0.6865], ["La", 0.0486, 0.5158, 0.704], ["Y", 0.0181, 0.5274, 0.113], ["La", 0.3325, 0.712, 0.4859], ["O", 0.4848, 0.6336, 0.3624], ["O", 0.6137, 0.0557, 0.5615], ["O", 0.6064, 0.1944, 0.2944], ["O", 0.6965, 0.3917, 0.9999], ["La", 0.8793, 0.3526, 0.9049], ["O", 0.061, 0.0118, 0.2048], ["O", 0.3497, 0.747, 0.0686], ["Y", 0.4584, 0.136, 0.927], ["Y", 0.8419, 0.8542, 0.503], ["O", 0.1996, 0.3682, 0.7323]]}, "run_times": ["r²SCAN and HSE06 on the channel's crystal in our DFT code (8 atoms): 52 s on 16 vCPUs (AMD EPYC).", "melt, quench and vibrations of the glass with PET-MAD, 6 runs (95 atoms): 1,734 to 2,114 s each on 4 vCPUs (AMD EPYC).", "r²SCAN relaxation of the glass in our DFT code, 6 runs (95 atoms): 116 to 530 s each on 16 vCPUs (AMD EPYC, Intel Xeon).", "levels of the glass in our DFT code, once with HSE06 and twice with dielectric-dependent PBE0, 6 runs (95 atoms): 254 to 1,457 s each on 16 vCPUs (AMD EPYC, Intel Xeon).", "melt and quench of the insulator on the channel with PET-MAD, 10 runs (245 atoms): 675 to 1,575 s each on 16 vCPUs (AMD EPYC, Intel Xeon).", "r²SCAN relaxation of the stack in our DFT code, 10 runs (245 atoms): 369 to 1,183 s each on 16 vCPUs (AMD EPYC, Intel Xeon)."]}